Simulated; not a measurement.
{"formula": "C15H13N3O5", "space_group": "P-1", "property": "Bader charges", "method": {"name": "r²SCAN+rVV10, with Bader's analysis of the density", "program": "our DFT code", "known_error": "In our tests on over 100 crystals, our DFT code's and VASP's mean charges of an element differed by 0.01 e in the median, and by about 0.3 e at most, in perchlorates, where our DFT code's match a calculation with all the electrons."}, "notes": ["Sites are numbered by element in the order of the structure's list, and are given only where an element's atoms differ by 0.05 e or more.", "A Bader charge is not an oxidation state: in a salt it's usually smaller, and in an alloy it also counts how the atoms share the space.", "Our own script averages the atoms' charges, and gives any maximum of the density on a bond between two like atoms of a non-metal or metalloid to those atoms."], "caution": "The crystal's structure or ground state is in some doubt; see the notes after the results.", "values": {"mean_charges_e": {"C": 0.13, "H": 0.21, "O": -0.75, "N": -0.32}, "charges_of_unlike_sites_e": {"C1": -0.01, "C2": -0.01, "C3": 0.0, "C4": -0.02, "C5": 0.0, "C6": 0.01, "C7": 0.65, "C8": 0.66, "C9": 0.55, "C10": -0.02, "C11": -0.05, "C12": -0.03, "C13": 0.23, "C14": -0.02, "C15": 0.01, "H1": 0.11, "H2": 0.09, "H3": 0.09, "H4": 0.11, "H5": 0.1, "H6": 0.05, "H7": 0.05, "H8": 0.1, "H9": 0.63, "H10": 0.05, "H11": 0.64, "H12": 0.62, "H13": 0.11, "O1": -1.22, "O2": -0.48, "O3": -0.78, "O4": -0.75, "O5": -0.5, "N1": -0.68, "N2": -0.66, "N3": 0.37}, "mean_basin_volumes_Å3": {"C": 10.2, "H": 4.9, "O": 15.4, "N": 10.6}}, "structure": {"cell": {"a": 6.817, "b": 8.144, "c": 12.654, "alpha": 104.09, "beta": 104.73, "gamma": 93.32}, "sites": [["C", "2i", -0.0059, 0.2872, 0.4085], ["C", "2i", 0.0313, 0.9999, 0.1498], ["C", "2i", 0.0255, 0.2218, 0.5898], ["C", "2i", 0.0342, 0.6844, 0.7936], ["C", "2i", 0.0506, 0.1724, 0.8829], ["C", "2i", 0.0741, 0.7007, 0.1105], ["C", "2i", 0.0852, 0.345, 0.3287], ["C", "2i", 0.1081, 0.8693, 0.855], ["C", "2i", 0.1136, 0.2847, 0.5173], ["C", "2i", 0.1819, 0.8354, 0.4432], ["C", "2i", 0.216, 0.77, 0.6216], ["C", "2i", 0.2443, 0.0425, 0.1836], ["C", "2i", 0.2841, 0.7462, 0.141], ["C", "2i", 0.3038, 0.8305, 0.5487], ["C", "2i", 0.3716, 0.9153, 0.181], ["H", "2i", 0.0089, 0.5685, 0.0833], ["H", "2i", 0.0659, 0.3641, 0.1627], ["H", "2i", 0.1229, 0.219, 0.6713], ["H", "2i", 0.1647, 0.6119, 0.7998], ["H", "2i", 0.2133, 0.2081, 0.9029], ["H", "2i", 0.2493, 0.8826, 0.3855], ["H", "2i", 0.3118, 0.7633, 0.7029], ["H", "2i", 0.3123, 0.1745, 0.2078], ["H", "2i", 0.3473, 0.3856, 0.4899], ["H", "2i", 0.4665, 0.8726, 0.5735], ["H", "2i", 0.4876, 0.5323, 0.3359], ["H", "2i", 0.4507, 0.1319, 0.0263], ["H", "2i", 0.4639, 0.0541, 0.7946], ["O", "2i", 0.3163, 0.3404, 0.5522], ["O", "2i", 0.3319, 0.4734, 0.059], ["O", "2i", 0.355, 0.4666, 0.2899], ["O", "2i", 0.4213, 0.8013, 0.9217], ["O", "2i", 0.4052, 0.3582, 0.8221], ["N", "2i", 0.2715, 0.4196, 0.3682], ["N", "2i", 0.2913, 0.9244, 0.9191], ["N", "2i", 0.4128, 0.6109, 0.1252]], "relaxed_in": "r²SCAN+rVV10", "starting_structure": "a measured one from the Crystallography Open Database"}, "ground_state": {"method": "r²SCAN+rVV10", "program": "our DFT code", "energy_above_hull_meV_per_atom": 397, "magnetic_order": "none"}, "notes_on_the_results": {"notes": ["The remaining notes are on the crystal's structure and ground state.", "Its volume ends 7% smaller than in the measured structure from which it began. The calculation leaves out thermal and zero-point expansion.", "In our tests on crystals of molecules, so narrow a gap in r²SCAN+rVV10 was typically 25 to 40% narrower than HSE06's, which may itself be too narrow."]}, "run_times": {"this_property": ["Our DFT code, r²SCAN+rVV10 single point with Bader charges (72 atoms, 72 k-points): 66 s on 16 vCPUs (Intel Xeon)."]}}